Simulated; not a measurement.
{"formula": "NdVO4", "space_group": "I4_1/amd", "property": "the gap in a hybrid made for molecules, with unscreened exchange at long range", "method": {"name": "a long-range corrected hybrid, starting from the crystal as relaxed in r²SCAN", "program": "dft", "settings": {"hybrid": "CAM-B3LYP"}, "run_in": "CAM-B3LYP", "as_run": ["The DFT code calculated the crystal as relaxed in r²SCAN, with no atom moved, in CAM-B3LYP, which has 19% exact exchange at short range and 65% at long range, with parameters fitted to molecules."], "in_general": "CAM-B3LYP (Yanai et al., 2004) and LC-ωPBE (Vydrov and Scuseria, 2006) lack a crystal's screening. Spin–orbit coupling and zero-point motion are left out. Allowing for those, in our tests CAM-B3LYP's gaps were 1 to 3 eV too wide in semiconductors and main-group oxides, and LC-ωPBE's 4 to 5, reaching 5 and 7 with partly filled d shells. CAM-B3LYP was within about 1 eV in alkali halides and alkaline-earth fluorides. The DFT code gives the levels and the moments. Our own scripts find the band edges, taking levels between the k-mesh's points from a like hybrid of shorter range.", "caveats": ["The 4f electrons of Nd are held in the core, so these bands lack their levels, some of which may really lie inside a gap.", "Our PAW files hold the 4f electrons of Nd in the core, as those of a trivalent ion, so its 4f moments and levels are left out unless a method treats that shell by name."]}, "notes": ["The DFT code calculated the crystal as relaxed in r²SCAN, with no atom moved, in CAM-B3LYP, which has 19% exact exchange at short range and 65% at long range, with parameters fitted to molecules.", "The 4f electrons of Nd are held in the core, so these bands lack their levels, some of which may really lie inside a gap."], "structure": {"origin_choice": 2, "cell": {"a": 7.362, "c": 6.437}, "sites": [["Nd", "4a", 0, 0.75, 0.125], ["V", "4b", 0, 0.25, 0.375], ["O", "16h", 0, 0.0708, 0.2062]], "relaxed_in": "r²SCAN", "starting_structure": "a measured one from the Crystallography Open Database"}, "values": {"band_gap_by_CAM-B3LYP_in_eV": 7.66}, "notes_on_the_results": {"notes": ["Band gap (CAM-B3LYP): 7.66 eV, direct, at Γ. r²SCAN's own gap is 3.38 eV, and direct."]}, "run_times": {"this_calculation": ["CAM-B3LYP single point (12 atoms, 3×3×3 k-mesh): 8 s on 16 vCPUs (AMD EPYC).", "The DFT code, double-range-separated hybrid single point with band energies (12 atoms, 3×3×3 k-mesh, bands at 5 k-points): 83 s on 16 vCPUs (Intel Xeon).", "Together these used 24 vCPU-minutes."]}}